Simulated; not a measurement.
{"formula": "SbSF", "space_group": "Pnma", "property": "Mössbauer parameters", "of": {"nucleus": "121Sb"}, "method": {"name": "r²SCAN+rVV10", "program": "dft", "known_error": "In our tests its isomer shifts missed 16 measured ones by 0.5 mm/s on average, and its quadrupole couplings missed 83 measured ones of various elements, three of them Sb's, by 10% in the median."}, "notes": ["The parameters are for atoms at rest. Velocities are for the γ ray of 37.13 keV. The coupling is eQVzz, for the ground level's tabulated quadrupole moment Q of −543 mb (Stone, IAEA, INDC(NDS)-0833, 2021).", "The isomer shift is against InSb, from the density at the nucleus by a straight line that is fitted to the measured shifts of 16 sites. In our tests that line put InSb itself at +0.47 mm/s, and not at zero. How well it ranks similar crystals hasn't been tested.", "Spin–orbit coupling is left out, which can move the gradients at and beside Sb. In our tests it moved some heavy elements' by next to nothing, and Bi's in Bi₂Se₃ by over half.", "The remaining notes are on the crystal's structure and ground state.", "The gap in r²SCAN+rVV10 is typically 20 to 30% too narrow, by our tests."], "values": {"sites": {"Sb": {"isomer_shift_mm_per_s": -7.3, "quadrupole_coupling_mm_per_s": 12.29, "Vzz_1e21_V_per_m2": -28.0, "asymmetry": 0.04, "Vzz_axis": "at 90° to its shortest bond (to F)"}}}, "structure": {"cell": {"a": 5.779, "b": 3.716, "c": 10.72}, "sites": [["Sb", "4c", 0.148, 0.25, 0.132], ["S", "4c", 0.2527, 0.25, 0.4627], ["F", "4c", 0.008, 0.25, 0.7752]], "relaxed_in": "r²SCAN+rVV10", "starting_structure": "a calculated one from the Open Quantum Materials Database"}, "ground_state": {"method": "r²SCAN+rVV10", "program": "dft", "energy_above_hull_meV_per_atom": 78, "magnetic_order": "none"}, "notes_on_the_results": {"notes": ["By Löwdin's projections, Sb's valence shell holds 1.87 s and 2.06 p electrons, of which the p orbital along the axis of Vzz holds 0.85 electrons, and the two across it 0.60 each on average. These counts move charge from anions to cations, so they compare only between sites with like neighbours, and to about 0.03 electron. In our tests such counts followed large changes of a gradient, but not always those of about 10%. In a few test crystals an s electron was worth about −19 mm/s of shift, and a p electron +1."]}, "run_times": {"this_property": ["r²SCAN+rVV10 single point with electric field gradients (12 atoms, 180 k-points): 14 s on 4 vCPUs (AMD EPYC).", "r²SCAN+rVV10 single point (12 atoms, 180 k-points): 20 s on 4 vCPUs (AMD EPYC).", "Together these used 2.3 vCPU-minutes."]}}